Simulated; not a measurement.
{"formula": "CaPd9Sn2", "space_group": "P4/mmm", "property": "electric field gradients and quadrupole couplings", "method": {"name": "r²SCAN", "program": "our DFT code", "known_error": "In our tests on 74 crystals, 83 quadrupole couplings of various elements lay typically 10% from the measured ones, and within 25% four times in five, though small ones can be far off."}, "notes": ["The gradients are for atoms at rest. Vzz is the tensor's principal value of largest size. A coupling is the size of eQVzz/h, for the isotope's tabulated quadrupole moment Q (Stone, IAEA, INDC(NDS)-0833, 2021). A site's number counts its element's sites in the structure's order.", "Spin–orbit coupling is left out, which can move the gradients at and beside Sn. In our tests it moved some heavy elements' by next to nothing, and Bi's in Bi₂Se₃ by over half."], "caution": "Some of these results are doubtful; see the notes after them.", "structure": {"cell": {"a": 4.05, "c": 11.997}, "sites": [["Ca", "1a", 0, 0, 0], ["Pd", "1c", 0.5, 0.5, 0], ["Pd", "2e", 0, 0.5, 0.5], ["Pd", "2h", 0.5, 0.5, 0.337], ["Pd", "4i", 0, 0.5, 0.1763], ["Sn", "2g", 0, 0, 0.3351]], "relaxed_in": "r²SCAN", "starting_structure": "a calculated one from the Alexandria database"}, "values": {"sites": {"Ca": {"Vzz_1e21_V_per_m2": 0.32, "asymmetry": 0.0, "Vzz_axis": "along c", "isotope": "43Ca", "quadrupole_coupling_size_MHz": 0.319, "highest_NQR_line_MHz": 0.068}, "Pd1": {"Vzz_1e21_V_per_m2": -10.6, "asymmetry": 0.0, "isotope": "105Pd", "quadrupole_coupling_size_MHz": 168, "highest_NQR_line_MHz": 50.5}, "Pd2": {"Vzz_1e21_V_per_m2": -7.85, "asymmetry": 0.03, "isotope": "105Pd", "quadrupole_coupling_size_MHz": 125, "highest_NQR_line_MHz": 37.6}, "Pd3": {"Vzz_1e21_V_per_m2": -6.5, "asymmetry": 0.0, "isotope": "105Pd", "quadrupole_coupling_size_MHz": 104, "highest_NQR_line_MHz": 31.1}, "Pd4": {"Vzz_1e21_V_per_m2": -7.65, "asymmetry": 0.2, "isotope": "105Pd", "quadrupole_coupling_size_MHz": 122, "highest_NQR_line_MHz": 36.3}, "Sn": {"Vzz_1e21_V_per_m2": -1.91, "asymmetry": 0.0}}}, "ground_state": {"method": "r²SCAN", "program": "our DFT code", "energy_above_hull_meV_per_atom": 21, "magnetic_order": "none"}, "notes_on_the_results": {"notes": ["The gradient at Pd1, Pd2, Pd3 and Pd4 is what is left of large parts that cancel. In our repeats of gradients over 0.3 × 10²¹ V/m² that passed our other checks, our DFT code's and VASP's sizes differed by over a quarter at 3 of 36 sites of Pd and 12 of 55 of Pt.", "At Pd1, Pd2, Pd3, Pd4 and Sn, a coarser mesh of k-points may change the gradient by up to a quarter, or by 0.04 × 10²¹ V/m² where it is small."]}, "run_times": {"this_property": ["Our DFT code, r²SCAN single point with electric field gradients (12 atoms, 968 k-points): 14 s on 16 vCPUs (AMD EPYC).", "Our DFT code, r²SCAN single point with electric field gradients (12 atoms, 432 k-points): 28 s on 4 vCPUs (AMD EPYC).", "Together these used 5.6 vCPU-minutes."]}}